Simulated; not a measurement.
{"material": "amorphous Ti₆₀Si₂₀La₁₄Hf₆ oxide", "family": "amorphous high-κ oxides", "design": {"base": "Ti", "second": "Hf", "second_percent": 6, "third": "Si", "third_percent": 20, "fourth": "La", "fourth_percent": 14, "nitrogen": 0}, "nominal_atomic_percent": {"Hf": 2.05, "La": 4.78, "O": 65.87, "Si": 6.83, "Ti": 20.48}, "method": "One cell of this glass, which learned potentials quenched from the melt and DFT then relaxed. One cell's values scatter about the glass's. Springs kept the hot anions from pairing. So fast a quench leaves more disorder than a real glass has, and the composition may really crystallise or unmix. VASP then calculated the cells in r²SCAN+rVV10 at one k-point, without spin. A cell counts as relaxed if no force is over 0.15 eV/Å. A learned potential proposes how the ions follow a strain or a field, and directions in which it slides are pinned. That can leave one cell's modulus a fifth too high. The moduli are Voigt's averages, an upper bound. Neighbours are counted within 1.32 times the cation's usual distance to its three nearest anions, and their means are over the cations. The mean bond length averages each kind of bond's median. The formation energy is from the elements' crystals and molecules, whose runs had their own cutoff and k-meshes, with no correction. The electrons' responses are plain r²SCAN's. The spectrum is of independent electrons on a finer mesh, with the empty bands raised by HSE06's shift. Tauc's line is fitted where α is 30,000 to 200,000 per cm, and no gap is given where it ends well below the cells' lowest transitions. The index is at 633 nm, from ε∞ in a finite field, with that spectrum's dispersion.", "check_against_measurements": {"summary": "Against measurements on dense films and bulk glasses of oxides and oxynitrides, this method's mean error, and its root-mean-square error in a change, were: density 1% low and 5% (45 cases); Young's modulus 18% low and 21% (29 cases); index 1% high and 3% (34 cases); dielectric constant κ 3% low and 37% (76 cases); Tauc gap 13% low and 23% (31 cases, and 1 with no value). Over amorphous materials of all sorts, they were 1% high and 2% for 50 bond lengths, and 1% high and 13% for 53 coordination numbers. No formation energy or thermal conductivity was compared.", "properties": {"density": {"bar": "met", "least_change_taken_as_resolved": "12%"}, "Young's modulus": {"bar": "missed, with an error in a change of 21% (23% among films), against a bar of 11% and 64% for predicting no change", "least_change_taken_as_resolved": "26%"}, "refractive index": {"bar": "missed, with an error in a change of 4.1% among films, against a bar of 3.5% and 19% for predicting no change", "least_change_taken_as_resolved": "7%"}, "dielectric constant κ": {"bar": "missed, with an error in a change of 37% (45% among films), against a bar of 15% and 90% for predicting no change", "least_change_taken_as_resolved": "57%"}, "Tauc gap": {"bar": "missed, with an error in a change of 23%, against a bar of 9% and 39% for predicting no change", "least_change_taken_as_resolved": "26%"}, "mean bond length": {"bar": "missed, with an error in a change of 2.7% among films, against a bar of 2% and 22% for predicting no change", "least_change_taken_as_resolved": "4%"}, "mean coordination number": {"bar": "missed, with an error in a change of 13% (15% among films), against a bar of 10% and 69% for predicting no change", "least_change_taken_as_resolved": "17%"}}}, "atoms_in_the_cell": {"Hf": 2, "La": 4, "O": 66, "Si": 7, "Ti": 21}, "density_g_per_cm3": 4.416, "youngs_modulus_gpa": 119.492, "mean_coordination": 5.529, "mean_bond_length_angstrom": 1.998, "formation_energy_ev_per_atom": -3.333, "bulk_modulus_gpa": 100.776, "shear_modulus_gpa": 45.875, "failures": [], "structure_from_the_learned_potential": {"cubic_cell_side_angstrom": 10.603, "positions_angstrom": {"Hf": [[10.133, 2.295, 4.508], [6.847, 7.025, 4.928]], "La": [[6.291, 0.794, 10.567], [3.731, 1.152, 3.681], [1.265, 10.386, 10.302], [4.804, 9.665, 6.759]], "O": [[8.401, 2.076, 8.212], [4.997, 8.229, 8.636], [0.056, 0.57, 5.547], [2.605, 5.466, 4.403], [9.761, 9.599, 2.984], [2.503, 7.769, 6.246], [1.724, 10.399, 2.212], [4.413, 6.039, 6.616], [8.0, 8.683, 4.718], [4.389, 5.991, 2.311], [8.679, 10.057, 8.806], [7.944, 7.418, 8.74], [7.329, 10.102, 1.874], [3.617, 4.027, 7.633], [6.527, 8.022, 6.701], [4.574, 1.243, 1.436], [6.145, 2.931, 6.5], [7.714, 2.743, 0.609], [4.874, 5.785, 9.077], [6.972, 7.347, 2.883], [0.516, 8.712, 4.72], [0.042, 4.43, 4.242], [0.247, 6.25, 6.546], [10.281, 6.66, 2.492], [2.69, 10.196, 5.356], [6.34, 0.362, 8.215], [0.222, 3.106, 6.367], [6.354, 6.429, 0.415], [2.3, 2.116, 10.518], [5.638, 9.088, 0.389], [0.813, 8.36, 0.929], [5.449, 5.278, 4.473], [7.094, 4.412, 9.208], [4.642, 2.393, 9.599], [3.615, 3.376, 2.571], [5.622, 0.553, 5.122], [1.381, 3.639, 8.713], [8.658, 8.07, 0.58], [0.431, 1.156, 8.323], [8.504, 1.008, 3.793], [7.31, 4.725, 2.566], [2.336, 6.417, 8.403], [1.5, 9.473, 7.744], [3.598, 7.46, 0.2], [9.524, 3.168, 2.516], [3.449, 9.976, 9.83], [0.517, 5.757, 10.257], [1.246, 4.342, 1.87], [8.93, 5.336, 0.904], [8.108, 0.311, 6.245], [5.451, 4.06, 0.942], [6.058, 2.597, 3.641], [3.128, 4.566, 10.591], [9.467, 0.906, 1.238], [3.725, 3.112, 5.104], [10.245, 2.997, 10.439], [2.591, 8.139, 3.558], [8.447, 3.121, 5.422], [1.481, 2.265, 3.861], [6.962, 5.515, 6.77], [3.001, 1.248, 7.448], [10.48, 7.997, 9.111], [8.644, 5.817, 4.649], [9.586, 8.62, 6.855], [9.278, 4.473, 7.709], [4.988, 7.93, 4.661]], "Si": [[3.68, 5.636, 7.985], [4.362, 8.687, 10.068], [9.1, 8.509, 8.409], [9.257, 2.537, 1.037], [8.703, 0.066, 2.449], [2.096, 8.707, 5.031], [7.9, 0.553, 7.824]], "Ti": [[4.433, 5.863, 0.41], [7.266, 4.734, 0.447], [7.514, 3.86, 7.574], [1.378, 0.405, 6.882], [9.364, 9.567, 5.255], [7.028, 8.131, 1.343], [1.221, 4.212, 0.033], [0.918, 8.928, 2.659], [9.834, 4.942, 5.907], [6.97, 1.77, 5.014], [10.404, 2.914, 8.156], [3.06, 2.542, 8.688], [1.136, 7.482, 7.572], [6.356, 6.848, 8.066], [4.772, 4.141, 5.969], [9.293, 5.178, 2.939], [3.871, 2.758, 0.748], [10.135, 6.983, 0.634], [3.881, 6.664, 3.926], [5.631, 4.227, 2.881], [2.015, 3.993, 3.467]]}}, "structure_relaxed_by_dft": {"cubic_cell_side_angstrom": 10.603, "positions_angstrom": {"Hf": [[10.138, 2.298, 4.524], [6.854, 7.031, 4.915]], "La": [[6.297, 0.805, 10.572], [3.709, 1.149, 3.666], [1.219, 10.418, 10.317], [4.8, 9.68, 6.757]], "O": [[8.415, 2.078, 8.205], [4.969, 8.234, 8.636], [0.055, 0.564, 5.548], [2.603, 5.486, 4.396], [9.773, 9.601, 3.005], [2.506, 7.753, 6.253], [1.738, 10.409, 2.236], [4.412, 6.029, 6.609], [7.987, 8.701, 4.708], [4.404, 5.978, 2.306], [8.699, 10.067, 8.81], [7.92, 7.432, 8.742], [7.344, 10.094, 1.86], [3.63, 4.005, 7.637], [6.508, 8.02, 6.691], [4.576, 1.247, 1.445], [6.15, 2.931, 6.491], [7.729, 2.736, 0.623], [4.88, 5.771, 9.074], [6.955, 7.353, 2.874], [0.514, 8.694, 4.733], [0.043, 4.439, 4.252], [0.241, 6.256, 6.574], [10.267, 6.649, 2.483], [2.683, 10.184, 5.352], [6.352, 0.356, 8.217], [0.241, 3.101, 6.369], [6.357, 6.428, 0.403], [2.293, 2.119, 10.526], [5.624, 9.111, 0.38], [0.787, 8.386, 0.938], [5.466, 5.283, 4.475], [7.096, 4.383, 9.215], [4.626, 2.381, 9.601], [3.614, 3.381, 2.568], [5.613, 0.575, 5.118], [1.392, 3.653, 8.717], [8.648, 8.066, 0.581], [0.457, 1.17, 8.324], [8.5, 1.025, 3.78], [7.317, 4.748, 2.556], [2.344, 6.401, 8.413], [1.478, 9.465, 7.748], [3.607, 7.453, 0.211], [9.541, 3.172, 2.522], [3.398, 9.973, 9.845], [0.55, 5.774, 10.275], [1.247, 4.329, 1.878], [8.944, 5.321, 0.874], [8.123, 0.317, 6.237], [5.456, 4.053, 0.94], [6.081, 2.615, 3.63], [3.129, 4.558, 10.601], [9.492, 0.895, 1.242], [3.712, 3.137, 5.095], [10.265, 2.994, 10.447], [2.589, 8.138, 3.557], [8.45, 3.134, 5.421], [1.474, 2.267, 3.868], [6.95, 5.509, 6.788], [3.024, 1.22, 7.439], [10.466, 7.981, 9.121], [8.643, 5.826, 4.656], [9.565, 8.613, 6.856], [9.283, 4.472, 7.705], [4.981, 7.93, 4.657]], "Si": [[3.682, 5.617, 7.983], [4.336, 8.697, 10.07], [9.094, 8.51, 8.415], [9.277, 2.529, 1.043], [8.711, 0.059, 2.454], [2.095, 8.688, 5.036], [7.914, 0.556, 7.819]], "Ti": [[4.444, 5.856, 0.401], [7.272, 4.724, 0.441], [7.517, 3.861, 7.571], [1.379, 0.397, 6.886], [9.368, 9.556, 5.261], [7.009, 8.126, 1.323], [1.228, 4.211, 0.041], [0.928, 8.934, 2.664], [9.826, 4.955, 5.897], [6.968, 1.778, 5.007], [10.416, 2.933, 8.153], [3.05, 2.52, 8.678], [1.151, 7.469, 7.588], [6.335, 6.864, 8.059], [4.785, 4.143, 5.965], [9.288, 5.172, 2.924], [3.861, 2.753, 0.746], [10.134, 6.983, 0.615], [3.894, 6.662, 3.916], [5.629, 4.235, 2.875], [2.009, 4.0, 3.478]]}}, "run_times": ["melt and quench on the learned potential PET-MAD-S 1.6 (with VASP's single points, to correct its pressure), 6 runs (97 to 102 atoms): 6,347 to 7,503 s each on 4 vCPUs (AMD EPYC).", "r²SCAN+rVV10 relaxation in VASP, 6 runs (97 to 102 atoms): 569 to 1,776 s each on 16 vCPUs (AMD EPYC).", "r²SCAN response to a field in VASP, 4 runs (97 to 100 atoms): 1,745 to 3,511 s each on 16 vCPUs (AMD EPYC).", "r²SCAN+rVV10 force constants in VASP, 4 runs (97 to 100 atoms): 994 to 1,050 s each on 16 vCPUs (AMD EPYC).", "r²SCAN+rVV10 elastic constants in VASP, 6 runs (97 to 102 atoms): 1,109 to 2,032 s each on 16 vCPUs (AMD EPYC, Intel Xeon).", "HSE06 levels in VASP, 4 runs (97 to 100 atoms): 241 to 366 s each on 16 vCPUs (AMD EPYC, Intel Xeon).", "r²SCAN optical spectrum in VASP, 4 runs (97 to 100 atoms): 533 to 1,263 s each on 16 vCPUs (AMD EPYC, Intel Xeon)."]}